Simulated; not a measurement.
{"material": "amorphous Zr₇₂Ti₁₈N₁₀", "nominal_atomic_percent": {"N": 10.0, "Ti": 18.0, "Zr": 72.0}, "how_its_cells_were_made": "The learned potential PET-MAD-S 1.6 cooled 6 melts of about 100 atoms (starting temperature 3200 to 3400 K) at 73 to 680 K/ps, with its pressure corrected to DFT's, to 45% of their starting temperature, and then to 300 K in a few ps. VASP, in r²SCAN at one k-point, without spin, then relaxed each glass's atoms and volume at 0 K. Springs keep nitrogen atoms from pairing while a cell is hot, so a real melt might lose that nitrogen as gas. So fast a quench leaves more disorder than a real glass has, and the composition may really crystallise or unmix.", "cell": "Number 2 of 6. One cell's values scatter about the glass's.", "atoms_in_the_cell": {"N": 10, "Ti": 18, "Zr": 72}, "structure": {"method": "A learned potential's quench, relaxed in r²SCAN by VASP.", "cubic_cell_side_angstrom": 12.677, "positions_angstrom": {"N": [[4.12, 9.43, 7.53], [9.96, 12.07, 4.65], [5.75, 9.12, 10.03], [2.3, 12.28, 0.22], [12.0, 2.66, 11.28], [5.18, 3.87, 3.68], [7.29, 9.1, 7.16], [2.22, 0.31, 7.31], [0.85, 6.69, 9.29], [0.6, 10.07, 9.77]], "Ti": [[6.81, 9.93, 3.11], [10.95, 0.16, 0.91], [8.8, 7.87, 7.82], [2.8, 6.27, 9.56], [12.3, 2.66, 0.65], [7.19, 8.06, 5.42], [4.62, 10.54, 9.15], [6.6, 12.23, 1.52], [5.76, 10.26, 6.45], [10.62, 7.93, 6.04], [7.99, 5.5, 12.27], [4.95, 8.28, 1.12], [4.06, 8.27, 11.02], [10.58, 6.53, 11.97], [10.5, 1.11, 11.41], [5.76, 6.1, 0.05], [7.03, 7.66, 10.72], [11.6, 7.03, 8.71]], "Zr": [[8.46, 2.54, 9.85], [5.99, 3.12, 12.27], [5.46, 5.77, 4.89], [1.62, 2.47, 7.88], [3.46, 7.67, 6.2], [9.49, 8.38, 3.6], [11.51, 2.36, 9.12], [1.96, 0.86, 2.07], [7.16, 4.06, 2.54], [0.25, 4.69, 10.61], [0.72, 8.49, 5.85], [4.08, 4.48, 7.42], [9.48, 11.11, 2.68], [8.74, 5.51, 4.95], [6.68, 0.22, 10.67], [4.05, 1.13, 6.34], [11.78, 11.06, 11.06], [5.7, 5.22, 10.08], [6.87, 0.15, 7.45], [8.12, 0.64, 4.24], [1.85, 10.38, 3.65], [8.13, 8.51, 0.68], [10.81, 4.83, 7.22], [10.78, 0.63, 6.43], [3.8, 11.01, 1.5], [1.03, 1.05, 11.42], [11.9, 5.83, 4.52], [6.18, 2.91, 5.42], [1.2, 0.5, 5.36], [4.44, 8.77, 3.84], [2.74, 3.29, 0.64], [4.91, 12.04, 4.15], [4.09, 0.73, 12.36], [10.18, 3.21, 3.51], [11.54, 0.71, 3.48], [10.93, 9.1, 0.64], [5.92, 10.32, 11.88], [4.92, 1.98, 2.51], [3.43, 0.44, 9.21], [11.41, 9.76, 8.2], [0.41, 8.06, 11.05], [0.15, 5.83, 1.02], [11.71, 10.75, 5.12], [5.77, 2.49, 8.77], [10.14, 3.81, 12.08], [7.15, 5.09, 7.43], [3.13, 3.6, 4.67], [8.53, 1.74, 1.06], [12.56, 3.09, 5.58], [4.28, 5.36, 2.25], [9.24, 5.48, 9.65], [9.73, 8.73, 10.57], [8.76, 10.6, 6.03], [7.51, 10.22, 9.07], [2.3, 10.85, 11.13], [9.93, 5.73, 1.95], [12.38, 8.35, 2.97], [5.6, 7.89, 8.2], [0.66, 3.56, 2.94], [3.26, 3.36, 10.38], [8.86, 11.4, 12.13], [2.04, 6.63, 3.57], [1.16, 5.68, 7.3], [2.08, 8.9, 8.63], [7.08, 6.96, 2.66], [8.83, 2.67, 6.65], [9.7, 12.37, 9.05], [2.04, 8.5, 1.0], [2.82, 5.9, 12.27], [0.6, 12.09, 8.55], [2.88, 10.92, 6.57], [0.55, 11.18, 1.05]]}}, "density": {"method": "The volume that VASP's r²SCAN gave after the learned potential's quench.", "known_error": "Against 31 measured amorphous metals it was 3% high on average, and its root-mean-square error in a change was 9%.", "g_per_cm3": 6.17}, "resistivity": {"method": "Calculated by the Kubo–Greenwood formula, in r²SCAN without spin, by our plane-wave PAW DFT code, at 500 eV on a shifted 3×3×3 mesh. The formula's delta function is broadened to a half-width of 0.1 eV at 1/e of its height. The conductivity is averaged over the axes. The structure is VASP's relaxed one, with no thermal motion, so the temperature enters only by the Fermi function. Spin–orbit coupling, localisation beyond the cell, and a real sample's impurities, voids and surfaces are left out.", "known_error": "It narrowly missed our bar on 93 measured amorphous metals with under 40% of Mn, Fe and Co. It was about 10% low on average, and the root-mean-square error of the logarithm was 26% (32% among films), against 53% for one constant. By a split made afterwards, the 71 that are based on transition metals give 21% against 28%, with 83% of clearly different pairs in the right order, where our bar is 85%. All ten that measure over 300 µΩ cm came out at 0.4 to 0.7 of that. Only one of the 93 held nitrogen, and none was a boride or phosphide of an early transition metal.", "cautions": ["Some of these results are doubtful; see the notes after them."], "at_300_k_microohm_cm": 173.0, "at_other_broadenings_microohm_cm": {"0.05 eV": 174.0, "0.2 eV": 165.0, "0.4 eV": 158.0}, "notes_on_the_results": {"cautions": ["In this cell, the program found no broadening at which the conductivity is level at 300 K.", "Among the checked alloys that were calculated at 100 to 200 µΩ cm, one constant did as well as this method (22%), so a small difference from another such alloy may not be real."]}}, "density_of_states": {"method": "Our sums over the same levels, in r²SCAN without spin, by our plane-wave PAW DFT code, each broadened by exp(−x²/s²) with s = 0.15 eV, and counting both spins.", "known_error": "It wasn't checked against measurements. A measured Sommerfeld coefficient is larger than the bare one, by the electrons' coupling to vibrations and spins.", "at_the_fermi_level_per_ev_and_atom": 1.0}, "run_times": ["r²SCAN ground state and Kubo–Greenwood sums in our DFT code (100 atoms): 329 s on 16 vCPUs (AMD EPYC)."]}